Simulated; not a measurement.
{"formula": "LuO(NO3)", "space_group": "Aem2", "property": "spin–orbit splittings at the band edges", "method": {"name": "r²SCAN with spin–orbit coupling", "program": "dft", "known_error": "In our tests on 11 semiconductors with no atom heavier than tellurium, r²SCAN's split-off energies were typically 5% under the measured ones (in Carrier and Wei, arXiv:cond-mat/0403409), while its gaps are usually too narrow, and its spin splittings have had only one test against measurement (Sakano et al., arXiv:1205.3005)."}, "notes": ["The bands, and so the gap, were made self-consistent with spin–orbit coupling, with no atom moved.", "r²SCAN puts lutetium's filled 4f level too high, so it may form the valence top here or mix into it, where a real crystal's doesn't.", "Coordinates of k are in the reciprocal axes of the conventional cell.", "The remaining notes are on the crystal's structure and ground state.", "The gap in r²SCAN+rVV10 is typically 20 to 30% too narrow, by our tests."], "caution": "The crystal's structure or ground state is in some doubt; see the notes after the results.", "values": {"r²SCAN_gap_without_the_coupling_eV": 3.15, "r²SCAN_gap_with_the_coupling_eV": 3.09, "valence_top_at": "near k = (0.04, 0, 1)", "conduction_bottom_at": "zone-boundary point k = (0.5, 0, 1)", "valence_spin_splitting_meV": 2, "valence_spin_splitting_coefficient_α_eV_Å": "under 0.05", "conduction_spin_splitting_meV": 0, "conduction_spin_splitting_coefficient_α_eV_Å": "under 0.05"}, "structure": {"cell": {"a": 9.567, "b": 5.317, "c": 5.457}, "sites": [["Lu", "4c", 0.1154, 0.25, 0], ["N", "4c", 0.3419, 0.25, 0.3651], ["O", "4a", 0, 0, 0.241], ["O", "4c", 0.4473, 0.25, 0.48], ["O", "8d", 0.2792, 0.0476, 0.2948]], "relaxed_in": "r²SCAN+rVV10", "starting_structure": "a calculated one, made by putting other elements into a structure from the Materials Project or the Crystallography Open Database and relaxing it with the learned potential PET-OMat"}, "ground_state": {"method": "r²SCAN+rVV10", "program": "dft", "energy_above_hull_meV_per_atom": 36, "magnetic_order": "none"}, "notes_on_the_results": {"notes": ["Without the coupling, neither edge is a threefold level that lies clear of the other bands, so no split-off energy is given.", "Spins at the valence edge: the band's two branches lie 1.8 meV apart. The edge lies 0.027 Å⁻¹ from the zone-boundary point k = (0, 0, 1), where time reversal makes them meet, and under 1 meV higher than the band there. Near that point they have no splitting that is linear in k, or one with a coefficient under 0.05 eV Å. The fit gives about 0.033, which is too small to be resolved here.", "Spins at the conduction edge: the band's two branches lie within 1 meV of each other. Near the zone-boundary point k = (0.5, 0, 1) they have no splitting that is linear in k, or one with a coefficient under 0.05 eV Å.", "The remaining notes are on the crystal's structure and ground state.", "The crystal's relaxation moved far from the starting structure.", "The crystal lies 36 meV per atom above another structure of this formula, one built by analogy with a form of YNO₄, in space group Pcca."]}, "run_times": {"this_property": ["r²SCAN single point, 2 runs (12 atoms): 14 s (72 k-points) and 25 s (300 k-points) on 4 vCPUs (Intel Xeon).", "r²SCAN single point with band energies, 2 runs (12 atoms, 72 k-points): 14 s (bands at 17 k-points) and 32 s (bands at 99 k-points) on 4 vCPUs (Intel Xeon).", "r²SCAN+SOC single point with band energies (12 atoms, 72 k-points, with a search for the band edges over many further k-points): 14 s on 16 vCPUs (AMD EPYC).", "Together these used 9.4 vCPU-minutes."]}}